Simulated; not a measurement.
{"material": "amorphous As₂₂Ge₂₁Se₅₁S₆", "nominal_atomic_percent": {"As": 22.0, "Ge": 21.0, "S": 6.0, "Se": 51.0}, "how_its_cells_were_made": "A learned potential (a NEP) cooled 6 melts of about 100 atoms (starting temperature 1200 K) at 0.7 K/ps, under 0.3 GPa, and another, PET-MAD, annealed them. VASP, in r²SCAN+rVV10 without spin, then relaxed each glass's atoms and volume at 0 K. The melts were cooled under a load, which was chosen to bring six trial glasses near their measured densities. So fast a quench leaves more disorder than a real glass has, and the composition may really crystallise or unmix.", "cell": "Number 2 of 6. One cell's values scatter about the glass's.", "atoms_in_the_cell": {"As": 22, "Ge": 21, "S": 6, "Se": 51}, "structure": {"method": "A learned potential's quench, last relaxed in r²SCAN+rVV10 by our DFT code.", "cubic_cell_side_angstrom": 14.292, "positions_angstrom": {"As": [[8.7, 5.83, 4.26], [13.2, 5.48, 4.78], [4.62, 0.19, 11.0], [3.38, 11.69, 4.56], [12.47, 3.79, 1.85], [8.51, 2.83, 2.67], [13.46, 13.05, 4.27], [5.59, 0.79, 13.26], [1.07, 14.04, 8.4], [12.59, 11.0, 5.57], [6.32, 11.36, 12.33], [3.05, 2.62, 9.01], [4.85, 9.77, 3.85], [1.18, 1.47, 10.17], [10.36, 0.9, 8.56], [0.04, 5.41, 2.48], [12.57, 1.78, 11.92], [6.98, 6.67, 7.83], [14.1, 2.05, 2.64], [9.99, 7.97, 4.71], [4.33, 6.87, 7.82], [11.91, 0.03, 2.76]], "Ge": [[1.57, 5.17, 7.48], [9.62, 13.51, 2.87], [0.25, 7.86, 11.85], [13.47, 9.46, 3.83], [1.66, 10.05, 1.29], [12.66, 13.12, 0.64], [4.07, 0.33, 6.06], [7.98, 10.51, 3.79], [7.41, 0.88, 7.39], [12.36, 4.97, 12.35], [8.25, 12.31, 9.32], [6.08, 5.67, 1.73], [0.64, 1.28, 6.55], [8.4, 8.71, 10.75], [2.99, 10.07, 12.2], [11.06, 8.16, 12.2], [2.48, 13.92, 0.05], [3.3, 7.0, 14.03], [1.42, 8.86, 6.4], [8.91, 0.26, 13.96], [6.36, 6.28, 12.35]], "S": [[7.62, 12.98, 11.38], [5.05, 13.2, 4.66], [9.3, 12.52, 0.93], [10.36, 12.93, 8.95], [1.23, 8.57, 4.19], [6.27, 8.04, 10.96]], "Se": [[12.06, 7.37, 3.51], [2.09, 8.59, 10.56], [3.73, 9.12, 6.93], [12.94, 9.58, 12.16], [0.28, 7.19, 7.65], [10.17, 7.24, 10.2], [13.41, 10.47, 1.73], [6.76, 12.9, 7.58], [10.91, 3.41, 11.28], [7.62, 4.66, 11.15], [13.76, 3.38, 13.4], [6.37, 4.73, 9.17], [9.49, 1.14, 6.29], [11.34, 6.46, 13.88], [3.5, 5.4, 6.1], [9.37, 8.96, 2.64], [2.24, 14.1, 11.55], [0.19, 0.67, 0.59], [9.97, 2.17, 0.91], [5.63, 2.12, 6.46], [9.41, 12.09, 4.78], [2.29, 4.8, 9.68], [8.25, 1.6, 9.51], [4.17, 5.41, 12.52], [3.75, 6.28, 1.94], [5.51, 12.8, 14.09], [1.64, 3.65, 2.37], [8.11, 5.03, 6.46], [11.6, 3.82, 4.18], [0.92, 7.03, 14.0], [3.38, 13.5, 8.05], [4.35, 9.13, 13.92], [7.72, 0.66, 3.32], [3.77, 1.69, 0.2], [14.15, 3.54, 6.95], [6.56, 6.78, 3.76], [11.27, 14.27, 12.91], [4.64, 2.55, 10.77], [7.31, 6.93, 0.12], [12.81, 0.34, 5.99], [6.26, 11.03, 2.3], [4.44, 11.31, 10.77], [6.6, 9.72, 5.55], [2.73, 12.16, 2.27], [0.22, 10.82, 7.04], [8.09, 10.02, 8.8], [1.23, 11.15, 13.32], [6.32, 3.32, 1.65], [2.3, 1.35, 4.88], [13.41, 6.16, 10.59], [9.26, 9.63, 12.75]]}}, "density": {"method": "The volume that VASP's r²SCAN+rVV10 gave after the learned potential's quench.", "known_error": "It was about 4% under the measured density in 32 chalcogenide glasses and films.", "g_per_cm3": 4.21}, "thermal_conductivity": {"method": "Calculated by the harmonic theory of Allen and Feldman, in r²SCAN+rVV10 without spin, by our plane-wave PAW DFT code. That relaxed the cell's atoms again at its volume, to 0.003 eV/Å, and found its force constants by perturbation theory, at 300 eV and Γ. They were interpolated to 4×4×4 wavevectors, with the long-ranged forces of the Born charges. A mode's diffusivity sums its couplings to the others by the heat flux, and we gave that sum's delta function a Gaussian's standard deviation of 0.43 meV, which is four spacings of the lower half of the modes. The modes have Bose–Einstein statistics, and the structure is frozen at every temperature. Anharmonicity, the long free paths of sound waves, any electrons' heat and a film's interfaces are left out.", "known_error": "It usually reads low, and it failed its check on changes. For about 35 chalcogenide glasses and films at room temperature, it gave a median of about 0.75 of the measured value, and 0.6 to 1.15 for eight in ten. Most bulk selenides read about 0.7, as did Ge₂Sb₂Te₅, the best-measured film, while one laboratory's films and two Te-rich glasses mostly read high. It followed the changes among bulk Ge–Ga–Se glasses, but among like tellurides it did worse than assuming none. Other temperatures are unchecked, and many such glasses soften or crystallise below 600 K.", "at_300_k_w_per_m_k": 0.158, "along_x_y_and_z_at_300_k_w_per_m_k": [0.171, 0.173, 0.129], "by_temperature_w_per_m_k": {"100 K": 0.141, "150 K": 0.15, "200 K": 0.154, "250 K": 0.157, "300 K": 0.158, "400 K": 0.159, "500 K": 0.16, "600 K": 0.16}}, "dielectric_response": {"method": "Perturbation theory in r²SCAN+rVV10 by our DFT code, on one shifted k-point, with the ions' part from the harmonic modes at Γ. One soft mode can dominate that part in a cell.", "known_error": "These weren't checked against measurements, and defect levels in a quenched cell's gap can inflate them. In 99 chalcogenide cells the electronic constant was a median 6% above that of a method in VASP, and the static one 9%.", "electronic_dielectric_constant": 7.68, "static_dielectric_constant": 11.0, "mean_born_charges_e": {"As": 0.98, "Ge": 2.45, "S": -1.59, "Se": -1.25}}, "run_times": ["r²SCAN+rVV10 relaxation, perturbation theory with a field and Allen–Feldman sums in our DFT code (100 atoms): 1,086 s on 16 vCPUs (AMD EPYC)."]}